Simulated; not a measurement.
{"property": "hyperfine couplings of a paramagnetic defect, as ESR and ENDOR would see them", "host": "silicon", "formula": "Si", "defect": "Sn on a site of Si next to an interstitial H", "symbol": "Sn_Si–H_i", "charge": 0, "spin_S": "1/2", "method": "Every coupling is calculated by DFT, and not measured, in the plane-wave PAW program VASP 6.6.1 (a patched build), with the tensors as in Szász, Hornos, Marsman and Gali (Phys. Rev. B 88, 075202). Each is under its method's name: the screened hybrid HSE06; DD-PBE0, an unscreened hybrid with a share of 1/ε∞ = 0.089 of exact exchange (with ε∞ from HSE06 in our DFT code); the meta-GGA r²SCAN; or the GGA PBEsol. With less exact exchange a trapped carrier tends to spread further. The cell has 216 sites, on r²SCAN's lattice from our DFT code, with the Γ point alone, a cutoff of 400 eV and the PAW files H, Si_GW and Sn_d_GW. The starting structure and the spin came from an earlier search over sites, shapes and spins, in r²SCAN and HSE06 in our DFT code. HSE06 relaxed it at that spin, aiming at forces under 0.05 eV/Å. Each method was then made self-consistent at that one structure and spin, from HSE06's orbitals. To show the one k-point's error, which is probably smaller in the hybrids, PBEsol was also run on a 2×2×2 Monkhorst–Pack mesh. It leaves out the frozen core's polarisation at Si and Sn. The calculation is scalar-relativistic, with no spin–orbit coupling, and so has no g shift and no orbital term. It has no vibrations either. Nuclear spins, moments and abundances are from EasySpin's table, after Stone (IAEA INDC(NDS)-0658 and 0650).", "lab_check": "For nuclei other than transition-metal guests' own, the method passed its check against 73 measured couplings of 45 centres: HSE06's median error in a coupling's size was 7%, with 65 within 30%. DD-PBE0's was 7%, r²SCAN's 10% and PBEsol's 19%. HSE06's median error in 16 measured quadrupole couplings' sizes was 8%, and 58 of 71 centres had the point group of their source's model. Signs weren't checked, and many of the measured values were read from abstracts or from others' tables. Another 8 measured centres have no finished calculation.", "known_error": "In tests in HSE06 on a few centres, the largest coupling of the atom with the most spin changed by up to 7% in a cell twice as large (5 centres, in SiC, AlN, Si₃N₄ and HfO₂), by up to 3% with a higher cutoff and finer grids (9 centres), and by under 1% when relaxed further (10). In the first two of those tests, weaker couplings changed by up to 11% and 6%. All of those were at the Γ point. For five more centres in smaller cells of InGaZnO₄, In₂O₃ and ZnO, three of them at a mean-value point, the higher cutoff and finer grids changed none by over 4%. In narrower gaps the spin reaches further, and the errors are larger: for Se⁺ in Si, in PBEsol, 512 sites on a mesh changed the nearest Si's coupling by about 20%, and a weaker one by over a factor of two. Each PAW file was tested on a few small radicals or free ions, against all-electron X2C in PySCF in the same functional, with the coupling's operator by our own code. Each isotope below has VASP's error in a for the worst test with s-like spin, and for the worst with pure p or d spin, whose a comes from polarisation alone, where there was such a test. Those errors are percentages of the all-electron HSE06 value, and a positive one lies on the side away from zero. With p or d spin, much of r²SCAN's and PBEsol's difference from HSE06 in a is this error in the core's treatment, so b and the atoms' spins compare the functionals more fairly. The field gradients weren't tested in that way. Quadrupole couplings of B, Zn, Ga, Ge and In may be somewhat off. Searching 61 defects again, with three times the random moves, found a lower state at 7 of their 183 stable charges (4%).", "definitions": "Couplings are for H = S·A·I, with the state's whole spin S, and include the sign of the isotope's magnetic moment. The isotropic part a is the contact term. The axial part b is half of the dipolar principal value of largest size, so an axial tensor has a + 2b along its axis and a − b across it. At g = 2, 28.0 MHz splits a line by 1 mT. Vzz is the electric field gradient's principal value of largest size, and η is |Vxx − Vyy|/|Vzz|. In the methods other than HSE06, b and Vzz are from the principal values whose axes lie nearest to HSE06's. An atom's spin is the net spin, in electrons, of all the space that is nearer to it than to any other atom, so a vacancy's is shared among its neighbours. The parts by angular momentum are those within its PAW sphere, which misses much of a diffuse orbital and can take in some of a neighbour's. Places are in Å from the defect's middle. They and the axes are in the Cartesian frame of the primitive cell below. A small v is a vacancy.", "notes": ["In the search this charge was never the lowest, at any Fermi level in the gap, so it would be seen only out of equilibrium, as after light or irradiation.", "In PBEsol the largest coupling of the atom with the most spin differs between the one k-point and the mesh by 27% of the larger, so the other methods' values may be rough too."], "structure_in_HSE06": {"in_words": "One H lies between the sites, with 1 Si at 1.56 Å. One Sn lies on a 4-fold site of Si, with 4 Si at 2.55 to 2.83 Å. Those two atoms are 4.39 Å apart.", "atoms_as_element_x_y_z_spin": ["H 1.26 1.26 1.27 0.08", "Sn -1.26 -1.26 -1.27 0.29", "Si 0.37 0.37 0.36 0.07", "Si 2.78 0.00 2.77 0.02", "Si 0.00 2.78 2.77 0.02", "Si 2.78 2.78 -0.01 0.02", "Si -2.76 0.15 -2.77 0.04", "Si 0.15 -2.76 -2.77 0.04", "Si -2.76 -2.76 0.14 0.04", "Si -1.42 1.45 1.43 0.04", "Si 1.45 -1.42 1.43 0.04", "Si 1.45 1.45 -1.43 0.04", "Si 1.38 1.38 4.09 0.01", "Si 4.10 1.38 1.37 0.01", "Si 1.38 4.10 1.37 0.01"]}, "spin_on_all_atoms_by_element": {"HSE06": {"H": 0.08, "Si": 0.63, "Sn": 0.29}, "DD-PBE0": {"H": 0.06, "Si": 0.69, "Sn": 0.24}, "r²SCAN": {"H": 0.07, "Si": 0.68, "Sn": 0.25}, "PBEsol": {"H": 0.04, "Si": 0.8, "Sn": 0.17}, "PBEsol on the mesh": {"H": 0.07, "Si": 0.7, "Sn": 0.22}}, "isotopes": {"¹¹⁹Sn": {"I": "1/2", "γ/2π_MHz/T": -15.966, "natural_abundance_percent": 8.59, "tests_on_radicals": {"with s-like spin": {"all_electron_a_in_HSE06_MHz": -4108, "VASP's_error_percent": {"HSE06": -2, "r²SCAN": -3, "PBEsol": 4}}, "with pure p spin": {"all_electron_a_in_HSE06_MHz": -1134, "VASP's_error_percent": {"HSE06": -9, "r²SCAN": -22, "PBEsol": 8}}, "VASP's_error_in_b_in_HSE06_percent": 0}}, "¹H": {"I": "1/2", "γ/2π_MHz/T": 42.577, "natural_abundance_percent": 99.9885, "tests_on_radicals": {"with s-like spin": {"all_electron_a_in_HSE06_MHz": 1440, "VASP's_error_percent": {"HSE06": 0, "r²SCAN": 1, "PBEsol": 0}}}}, "²⁹Si": {"I": "1/2", "γ/2π_MHz/T": -8.465, "natural_abundance_percent": 4.6832, "tests_on_radicals": {"with s-like spin": {"all_electron_a_in_HSE06_MHz": -416, "VASP's_error_percent": {"HSE06": 1, "r²SCAN": -5, "PBEsol": 2}}, "with pure p spin": {"all_electron_a_in_HSE06_MHz": -145, "VASP's_error_percent": {"HSE06": 3, "r²SCAN": -15, "PBEsol": 8}}, "VASP's_error_in_b_in_HSE06_percent": -1}}}, "about_the_shells": "No symmetry was imposed on the runs. The approximate point group has those of the crystal's operations that keep the nearby atoms within 0.07 Å (0.2 Å in a flexible network, if its bonds match), and the main spins and their couplings within 15%, in HSE06 or on a mesh if one was run. Spins and tensors are averaged over it, since the supercell and its k-point often have less symmetry than the defect. Where they split like nuclei by more than that, the group found is too low. A shell is the nuclei of one element that lie about as far from the defect's middle and whose principal values match within about 5% of the largest, by symmetry or by chance. Its values are their mean, and its place, neighbours and axis are those of one of them. Only the defect's own atoms, those with the most spin and the most strongly coupled are given, and none that lies nearly as close to the defect's image in the next cell. The values are for one frozen structure, whose spin can be gathered on fewer atoms than ESR finds. A real centre that hops or tunnels between like distortions shows their average, and one on another of the host's sites may differ.", "approximate_point_group": "C3v", "shells": [{"nucleus": "¹¹⁹Sn", "count": 1, "role": "the defect's own and the one with the most spin in HSE06", "place_Å": "-1.26 -1.26 -1.27", "neighbours": "4 Si at 2.55 to 2.83 Å", "spin_on_each_atom": {"HSE06": 0.288, "DD-PBE0": 0.24, "r²SCAN": 0.254, "PBEsol": 0.169, "PBEsol on the mesh": 0.222}, "spin_in_its_sphere_in_HSE06": {"s": 0.039, "p": 0.166}, "isotropic_a_MHz": {"HSE06": -1586, "DD-PBE0": -1308, "r²SCAN": -1350, "PBEsol": -994, "PBEsol on the mesh": -1389}, "axial_b_MHz": {"HSE06": -289, "DD-PBE0": -244, "r²SCAN": -255, "PBEsol": -172, "PBEsol on the mesh": -222}, "principal_values_in_HSE06_MHz": [-2164, -1297, -1297], "axis_of_b_in_HSE06": "0.58 0.58 0.58"}, {"nucleus": "¹H", "count": 1, "role": "the defect's own", "caution": "Some of these results are doubtful; see the notes after them.", "place_Å": "1.26 1.26 1.27", "from_the_nearest_atom_with_the_most_spin_Å": 4.39, "neighbours": "1 Si at 1.56 Å", "spin_on_each_atom": {"HSE06": 0.083, "DD-PBE0": 0.064, "r²SCAN": 0.068, "PBEsol": 0.037, "PBEsol on the mesh": 0.072}, "spin_in_its_sphere_in_HSE06": {"s": 0.043}, "isotropic_a_MHz": {"HSE06": 165, "DD-PBE0": 123, "r²SCAN": 145, "PBEsol": 63.5, "PBEsol on the mesh": 136}, "axial_b_MHz": {"HSE06": 0.21, "DD-PBE0": 0.22, "r²SCAN": 0.18, "PBEsol": 0.2, "PBEsol on the mesh": 0.49}, "principal_values_in_HSE06_MHz": [166, 165, 165], "notes_on_the_results": {"caution": ["Between the one k-point and the mesh, PBEsol differs by over a third in this shell's largest hyperfine coupling, so every method is rough there."]}}, {"nucleus": "²⁹Si", "count": 3, "caution": "Some of these results are doubtful; see the notes after them.", "place_Å": "1.45 -1.42 1.43", "from_the_nearest_atom_with_the_most_spin_Å": 3.84, "neighbours": "4 Si at 2.34 to 2.36 Å and 1 H at 2.69 Å", "spin_on_each_atom": {"HSE06": 0.038, "DD-PBE0": 0.033, "r²SCAN": 0.035, "PBEsol": 0.025, "PBEsol on the mesh": 0.033}, "spin_in_its_sphere_in_HSE06": {"s": 0.004, "p": 0.015, "d": 0.001}, "isotropic_a_MHz": {"HSE06": -36.0, "DD-PBE0": -29.2, "r²SCAN": -33.5, "PBEsol": -19.9, "PBEsol on the mesh": -31.7}, "axial_b_MHz": {"HSE06": -4.91, "DD-PBE0": -4.15, "r²SCAN": -4.43, "PBEsol": -3.0, "PBEsol on the mesh": -3.9}, "principal_values_in_HSE06_MHz": [-45.9, -31.6, -30.6], "axis_of_b_in_HSE06": "0.59 -0.54 0.59", "notes_on_the_results": {"caution": ["Between the one k-point and the mesh, PBEsol differs by over a third in this shell's largest hyperfine coupling, so every method is rough there."]}}, {"nucleus": "²⁹Si", "count": 3, "place_Å": "-1.32 -4.06 -4.07", "from_the_nearest_atom_with_the_most_spin_Å": 3.95, "neighbours": "4 Si at 2.35 to 2.36 Å", "spin_on_each_atom": {"HSE06": 0.024, "DD-PBE0": 0.024, "r²SCAN": 0.024, "PBEsol": 0.022, "PBEsol on the mesh": 0.025}, "spin_in_its_sphere_in_HSE06": {"s": 0.001, "p": 0.009, "d": 0.001}, "isotropic_a_MHz": {"HSE06": -11.1, "DD-PBE0": -8.92, "r²SCAN": -12.0, "PBEsol": -6.59, "PBEsol on the mesh": -9.93}, "axial_b_MHz": {"HSE06": -3.14, "DD-PBE0": -3.17, "r²SCAN": -3.23, "PBEsol": -2.86, "PBEsol on the mesh": -2.99}, "principal_values_in_HSE06_MHz": [-17.4, -8.29, -7.72], "axis_of_b_in_HSE06": "0.57 0.58 0.58"}, {"nucleus": "²⁹Si", "count": 3, "place_Å": "-2.76 0.15 -2.77", "from_the_nearest_atom_with_the_most_spin_Å": 2.55, "neighbours": "3 Si at 2.34 to 2.35 Å and 1 Sn at 2.55 Å", "spin_on_each_atom": {"HSE06": 0.035, "DD-PBE0": 0.034, "r²SCAN": 0.032, "PBEsol": 0.029, "PBEsol on the mesh": 0.035}, "spin_in_its_sphere_in_HSE06": {"s": 0.001, "p": 0.01, "d": 0.002}, "isotropic_a_MHz": {"HSE06": -4.38, "DD-PBE0": -3.35, "r²SCAN": -6.05, "PBEsol": -2.76, "PBEsol on the mesh": -5.83}, "axial_b_MHz": {"HSE06": -3.88, "DD-PBE0": -3.83, "r²SCAN": -3.73, "PBEsol": -3.3, "PBEsol on the mesh": -3.62}, "principal_values_in_HSE06_MHz": [-12.1, -1.02, 0.03], "axis_of_b_in_HSE06": "0.69 -0.22 0.69"}, {"nucleus": "²⁹Si", "count": 3, "caution": "Some of these results are doubtful; see the notes after them.", "place_Å": "-5.42 -5.42 0.03", "from_the_nearest_atom_with_the_most_spin_Å": 6.02, "neighbours": "4 Si at 2.35 to 2.36 Å", "spin_on_each_atom": {"HSE06": 0.012, "DD-PBE0": 0.013, "r²SCAN": 0.012, "PBEsol": 0.011, "PBEsol on the mesh": 0.013}, "spin_in_its_sphere_in_HSE06": {"s": 0.001, "p": 0.004}, "isotropic_a_MHz": {"HSE06": -6.99, "DD-PBE0": -5.97, "r²SCAN": -7.29, "PBEsol": -4.64, "PBEsol on the mesh": -8.61}, "axial_b_MHz": {"HSE06": -1.57, "DD-PBE0": -1.56, "r²SCAN": -1.59, "PBEsol": -1.39, "PBEsol on the mesh": -1.41}, "principal_values_in_HSE06_MHz": [-10.1, -5.64, -5.22], "axis_of_b_in_HSE06": "0.62 0.62 -0.48", "notes_on_the_results": {"caution": ["Between the one k-point and the mesh, PBEsol differs by over a third in this shell's largest hyperfine coupling, so every method is rough there."]}}, {"nucleus": "²⁹Si", "count": 1, "place_Å": "0.37 0.37 0.36", "from_the_nearest_atom_with_the_most_spin_Å": 2.83, "neighbours": "1 H at 1.56 Å, 3 Si at 2.34 to 2.35 Å and 1 Sn at 2.83 Å", "spin_on_each_atom": {"HSE06": 0.072, "DD-PBE0": 0.068, "r²SCAN": 0.058, "PBEsol": 0.055, "PBEsol on the mesh": 0.068}, "spin_in_its_sphere_in_HSE06": {"s": -0.001, "p": -0.009, "d": 0.022}, "isotropic_a_MHz": {"HSE06": 4.35, "DD-PBE0": -6.97, "r²SCAN": 2.25, "PBEsol": -15.4, "PBEsol on the mesh": -14.2}, "axial_b_MHz": {"HSE06": 1.43, "DD-PBE0": 0.25, "r²SCAN": 1.67, "PBEsol": -0.78, "PBEsol on the mesh": 0.1}, "principal_values_in_HSE06_MHz": [7.22, 2.92, 2.92], "axis_of_b_in_HSE06": "0.58 0.58 0.58"}, {"nucleus": "²⁹Si", "count": 3, "place_Å": "2.78 2.78 -0.01", "from_the_nearest_atom_with_the_most_spin_Å": 5.85, "neighbours": "4 Si at 2.34 to 2.37 Å and 1 H at 2.49 Å", "spin_on_each_atom": {"HSE06": 0.02, "DD-PBE0": 0.021, "r²SCAN": 0.022, "PBEsol": 0.021, "PBEsol on the mesh": 0.018}, "spin_in_its_sphere_in_HSE06": {"p": 0.009}, "isotropic_a_MHz": {"HSE06": -1.01, "DD-PBE0": -1.04, "r²SCAN": -5.1, "PBEsol": -1.71, "PBEsol on the mesh": -0.91}, "axial_b_MHz": {"HSE06": -2.97, "DD-PBE0": -3.19, "r²SCAN": -3.35, "PBEsol": -3.18, "PBEsol on the mesh": -2.56}, "principal_values_in_HSE06_MHz": [-6.96, 2.15, 1.77], "axis_of_b_in_HSE06": "0.60 0.60 0.54"}], "agreement_between_methods": {"about": "Each is against HSE06. The overlap is 1 − Σ|s − s′|/Σ(|s| + |s′|) over all atoms, and is 1 where their spins are the same. The counts and the mean are over the shells above that have a principal value of 5 MHz or more in HSE06, and the mean is of the changes' sizes, in the principal value whose axis lies nearest to that of HSE06's largest.", "DD-PBE0": {"overlap_of_the_atoms'_spins": 0.91, "shells_with_the_same_sign_of_a": "7 of 8", "same_strongest_shell": true, "mean_change_in_the_largest_principal_value_percent": 36}, "r²SCAN": {"overlap_of_the_atoms'_spins": 0.92, "shells_with_the_same_sign_of_a": "8 of 8", "same_strongest_shell": true, "mean_change_in_the_largest_principal_value_percent": 18}, "PBEsol": {"overlap_of_the_atoms'_spins": 0.75, "shells_with_the_same_sign_of_a": "7 of 8", "same_strongest_shell": true, "mean_change_in_the_largest_principal_value_percent": 72}}, "host_crystal": {"space_group": "Fd-3m", "primitive_cell_Å": ["0.0000 2.7221 -2.7221", "-2.7221 -2.7221 0.0000", "0.0000 2.7221 2.7221"], "supercell_matrix": [[-3, -6, -3], [-3, 0, 3], [-3, 0, -3]], "nearest_image_Å": 16.3}, "run_times": ["a rough start in PBEsol or PBEsol+U, an HSE06 relaxation, and the couplings in HSE06 and then in the three other methods, and in PBEsol on a mesh, in VASP (217 atoms): 6,788 s on 32 vCPUs (AMD EPYC)."]}